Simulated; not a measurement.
{"film": "amorphous Ga–Zn oxide (Ga:Zn = 1:2)", "defect": "one added H", "method": "Plane-wave PAW DFT in VASP 6.6.1, with the potentials In_d, Ga_d_GW, Zn, O and H, at 450 eV, in a periodic amorphous cell of about 72 metal atoms, made self-consistent at the one k-point (¼, ¼, ¼). Each run begins with a rough one in PBEsol, which in a charged cell gives a BRMIX warning, as it starts from neutral atoms. Every run is a single point at a structure that r²SCAN relaxed in our DFT code, in a cell that a learned potential had quenched. A defect's structure is a minimum from a search about one site. It needn't be the lowest there, nor its charge the stable one. The cell has one defect for about 100 O, and a uniform background cancels any charge. Its O are matched to the perfect film's by the least movement, which also names any vacant site, and a distance from the defect is from the nearest of that site and its H. r²SCAN and LAK are meta-GGAs, and HSE06 is a screened hybrid. A quadrupole coupling, as NMR sees it, is C_Q = eQV_zz/h, where V_zz is the largest principal value in size of the electric field gradient at the nucleus, with the atoms at rest and no spin. η is that tensor's asymmetry, from 0 to 1, and near 1 the sign of C_Q means little. Q is 2.85783 for ²H, −25.58 for ¹⁷O, 772 for ¹¹⁵In, 107 for ⁷¹Ga and 122 for ⁶⁷Zn, in mb (Pyykkö, Mol. Phys. 116, 1328, 2018), the last good to 8%. The cores are frozen, so their polarisation is left out. The atoms described are any H, any hydroxyl's O, the nearest metal to any H on metal and, where electrons are trapped, the nearby metal or pair of metals whose spheres gain most s electrons in r²SCAN. Beside an H, those must also match the metals that hold the electrons in our DFT code. If that leaves no O or no metal, the most changed one is added, which is that within 4 Å whose 1s level the defect moves most, up or down. In, Ga and Zn count as bonded to O within 2.65, 2.35 and 2.5 Å, and to H within 2.45, 2.2 and 2.25, and H to O within 1.3.", "film's_making": "The film is modelled by 7 cubic, periodic and stoichiometric cells of 156 atoms, with no surface and no hydrogen of their own. A learned potential cooled each from a melt, at 30 K/ps from 1,900 to 700 K, at no pressure. Most compositions were cooled more slowly, but those like this one then tend to crystallise. 1 more of this film's cells was dropped for beginning to crystallise. r²SCAN relaxed the cells to zero pressure, though a cube keeps a shear stress of about 1 GPa, and aged them: it put a vacancy (neutral, and +2) or a proton at each O, or a hydride beside each metal atom, relaxed, undid that and relaxed again, and kept any form that was over 0.04 eV lower with no O–O or metal–metal bond. A wider search can still find lower ones. A sputtered or ALD film isn't made so, and its structure may differ.", "known_errors": "Against PySCF's r²SCAN with all electrons in 11 small molecules, the gradients at In, Ga and Zn were on average 10 to 12% too small with the usual potentials, and 2 to 4% with semicore ones, which free the next s and p shells. With either they were about 4% too small at O, and 3% too large at H. In four cells of amorphous InGaZnO₄, semicore potentials raised In's by 10%, Ga's by 9% and Zn's by 4%. No value here is corrected for that. In five defects' cells with the usual potentials, a cutoff of 600 eV or four k-points moved an element's in r²SCAN by under 1% on average. No larger cell was tried, and no second code has repeated a film.", "lab_check": "Against seven measured couplings of Zn, Ga and O in crystalline oxides and hydroxides, r²SCAN's median miss was 20%, which misses our bar of 15%, LAK's 20% and HSE06's 18%. r²SCAN's were 20 to 26% too small at three Ga, 43% at the one Zn, and up to 17% too large at three O. With semicore potentials, which we tried afterwards, its median miss was 18%. We found none at In or H, or in a film.", "series": "Quadrupole couplings: added H atoms in amorphous Ga–Zn oxide (Ga:Zn = 1:2)", "cell": {"name": "cell 3, site 124", "atoms_with_no_defect": "Ga24 Zn48 O84", "side_Å": 12.61, "film's_density_g/cm³": 5.14}, "charge": "−1", "hydrogen_is": "a hydroxyl", "atoms_within_4_Å_of_the_defect_or_described_below,_by_their_numbers_in_this_cell,_xyz_in_Å": "H 156: 0.00 0.00 0.00; O 124: 0.24 -0.82 0.48; O 90: -1.44 1.04 -0.58; Ga 17: 1.51 -1.61 -0.64; O 97: 1.20 1.38 -1.43; Zn 34: -0.66 -0.58 2.28; Ga 2: -2.60 -0.28 -0.02; Ga 13: -0.52 1.38 -2.21; Zn 52: -1.17 2.29 1.00; O 138: 0.65 -1.65 -2.23; O 110: -2.33 -1.31 1.58; O 76: -1.19 1.30 2.72; O 111: 3.14 -0.71 -0.83; O 114: -2.66 -1.79 -1.06; Zn 41: -1.09 -2.46 -2.15; Ga 14: 2.78 0.71 -2.06; O 149: 0.49 3.43 0.88; Zn 62: 1.00 3.33 -1.03; Zn 43: 3.41 0.28 1.18; Zn 24: 2.05 -0.20 3.05; O 74: 1.81 -3.26 0.17; Zn 59: -2.15 -3.07 0.56; O 154: -0.77 0.54 -3.78; O 150: 0.34 -1.21 3.74", "about_this_form": ["In r²SCAN this form's highest filled level lies over the conduction edge or within 0.3 eV of it, so in a larger cell the band may take its electrons.", "Its H is bonded as at charge +1, and metals nearby trap the two further electrons. Except in Ga-rich films with no In, such forms nearly always lie over their site's form at +1 in HSE06, even with the Fermi level at the conduction edge."], "nuclei": [{"nucleus": "²H of atom 156", "is": "a hydroxyl's H", "neighbours_(and_how_many_O_each_metal_has)": "nearest O at 0.976 and 1.87 Å; its O has Ga at 1.87 Å (4 O), Zn at 2.03 Å (4 O)", "C_Q_MHz": {"r²SCAN": 0.258, "LAK": 0.257, "HSE06": 0.26}, "η": {"r²SCAN": 0.12, "LAK": 0.12, "HSE06": 0.12}}, {"nucleus": "¹⁷O of atom 124", "is": "a hydroxyl's O", "neighbours_(and_how_many_O_each_metal_has)": "Ga at 1.87 Å (4 O), Zn at 2.03 Å (4 O); H at 0.976 Å", "from_the_defect_Å": 0.98, "in_the_perfect_film": "Ga at 1.87 Å (4 O), Zn at 1.99 Å (4 O), Zn at 2.20 Å (4 O), Zn at 2.21 Å (4 O)", "moved_from_there_Å": 1.42, "in_the_perfect_film_in_r²SCAN": {"C_Q_MHz": 5.65, "η": 0.6}, "C_Q_MHz": {"r²SCAN": 6.94, "LAK": 6.85, "HSE06": 7.14}, "η": {"r²SCAN": 0.55, "LAK": 0.66, "HSE06": 0.53}}, {"nucleus": "⁶⁷Zn of atom 43", "is": "a metal with a share of the trapped electrons", "neighbours": "O at 1.94, 2.11 and 2.26 Å; nearest metal Zn at 2.37 Å", "from_the_defect_Å": 3.62, "in_the_perfect_film": "O at 1.92, 1.96, 2.04 and 2.21 Å; nearest metal Zn at 2.84 Å", "moved_from_there_Å": 0.36, "s_electrons_gained_in_r²SCAN": 0.13, "in_the_perfect_film_in_r²SCAN": {"C_Q_MHz": 27.8, "η": 0.13}, "C_Q_MHz": {"r²SCAN": -20.5, "LAK": -21.2, "HSE06": -22.4}, "η": {"r²SCAN": 0.66, "LAK": 0.66, "HSE06": 0.64}}, {"nucleus": "⁶⁷Zn of atom 24", "is": "a metal with a share of the trapped electrons", "neighbours": "O at 1.98, 2.10 and 2.16 Å; nearest metal Zn at 2.37 Å", "from_the_defect_Å": 3.68, "in_the_perfect_film": "O at 1.91, 1.99, 2.02 and 2.07 Å; nearest metal Zn at 2.62 Å", "moved_from_there_Å": 0.21, "s_electrons_gained_in_r²SCAN": 0.1, "in_the_perfect_film_in_r²SCAN": {"C_Q_MHz": 24.1, "η": 1.0}, "C_Q_MHz": {"r²SCAN": -20.9, "LAK": -21.7, "HSE06": -23.1}, "η": {"r²SCAN": 0.63, "LAK": 0.63, "HSE06": 0.58}}], "other_atoms_within_4_Å": {"columns": "the atom (and its neighbours), its distance from the defect in Å, C_Q in MHz in the perfect film in r²SCAN, the same here in r²SCAN, LAK and HSE06, and η here in r²SCAN", "rows": ["O 90 (Ga2Zn) 1.87 5.77 5.56 5.25 5.71 0.53", "Ga 17 (4 O) 2.30 -19.4 10.2 10.3 10.8 0.82", "O 97 (Ga2Zn) 2.32 4.32 4.19 3.88 4.35 0.88", "Zn 34 (4 O) 2.45 21.2 -22.0 -22.3 -22.9 0.56", "Ga 2 (4 O) 2.61 21.5 22.6 22.8 23.5 0.35", "Ga 13 (4 O) 2.66 -18.5 -20.1 -20.2 -21.3 0.59", "Zn 52 (4 O) 2.76 -4.5 -7.0 -7.1 -7.2 0.34", "O 138 (GaZn2) 2.85 -4.83 4.52 4.12 4.71 0.77", "O 110 (GaZn3) 3.11 -1.99 1.02 -1.05 -1.00 0.96", "O 76 (GaZn3) 3.24 2.48 2.79 2.68 2.85 0.57", "O 111 (Ga2Zn2) 3.32 -1.49 -2.27 -2.14 -2.39 0.82", "O 114 (GaZn3) 3.38 -2.68 -2.81 -2.65 -2.91 0.79", "Zn 41 (4 O) 3.44 15.9 18.0 18.3 18.6 0.15", "Ga 14 (4 O) 3.53 18.4 -16.7 -16.8 -17.5 0.96", "O 149 (GaZn3) 3.57 -2.56 -2.42 -2.31 -2.53 0.17", "Zn 62 (4 O) 3.62 -16.3 16.0 16.3 16.2 0.83", "O 74 (Ga3) 3.73 6.15 5.95 5.49 6.21 0.12", "Zn 59 (5 O) 3.78 12.1 13.4 13.7 13.5 0.46", "O 154 (GaZn2) 3.90 4.80 4.83 -4.47 4.99 0.97", "O 150 (Zn4) 3.95 -1.69 -1.72 -1.65 -1.72 0.21"]}, "run_times": ["r²SCAN ground state, with core levels and field gradients, in VASP, 2 runs (156 to 157 atoms): 474 to 485 s each on 16 vCPUs (AMD EPYC).", "LAK ground state, with core levels and field gradients, in VASP (157 atoms): 1,144 s on 16 vCPUs (Intel Xeon).", "HSE06 ground state, with core levels and field gradients, in VASP (157 atoms): 2,467 s on 16 vCPUs (Intel Xeon)."]}